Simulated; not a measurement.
{"formula": "PdPt2Ag6", "space_group": "C2/m", "property": "orbital make-up of the electronic states", "method": {"name": "r²SCAN, with Löwdin's projections of the states", "program": "our DFT code", "known_error": "In our tests on 61 crystals, our DFT code and VASP agreed within 0.05 eV on a centre and 1 point on a share nine times in ten, but another choice of orbitals often changes a share by 10 to 60% of itself, and typically moves a centre by 0.1 eV, or by 0.3 for an early metal's d and 0.7 for a metal's p."}, "notes": ["Our DFT code projects the states on free atoms' orbitals, made orthogonal by Löwdin's method, and our own script averages over energy, so counts and shares are approximate.", "A shell's centre is the mean energy of the middle 80% of its filled states, over all its element's atoms, and its marks are the means around their 10% and 90% points. Its count includes its share of the bonds, so a formally empty shell has one too.", "Energies are from the Fermi level, and states are counted down to −12 eV. A shell may have gaps between its marks, so its centre is a mean and needn't be a level. Weight in a distant band can pull a mark far out, and the centre too.", "Densities of states are of both spins, and are converged to about 5%, except beside narrow peaks and in dips. Those at the Fermi level are averaged over about 0.1 eV, so beside a steep edge they take in its tail.", "These states are calculated without spin–orbit coupling, which would split Pt 5d."], "caution": "Some of these results are doubtful; see the notes after them.", "values": {"filled_shells": {"Pd 4d": {"electrons_per_atom": 9.6, "centre_eV": -2.07, "lower_mark_eV": -4.6, "upper_mark_eV": -1.2}, "Pt 5d": {"electrons_per_atom": 9.2, "centre_eV": -2.47, "lower_mark_eV": -5.2, "upper_mark_eV": -0.7}, "Ag 4d": {"electrons_per_atom": 9.9, "centre_eV": -4.51, "lower_mark_eV": -5.8, "upper_mark_eV": -2.7}}, "states_at_the_fermi_level_per_eV_per_atom": 0.33, "mean_states_per_eV_per_atom_in_ranges_from_the_fermi_level": {"−1.5 to 0 eV": 0.85, "−0.3 to 0 eV": 0.32, "0 to 0.3 eV": 0.32, "0 to 1.5 eV": 0.29}, "shares_at_the_fermi_level_percent": {"Pt 5d": 40, "Ag 4d": 10, "Pd 4d": 7, "the rest": 44}, "states_at_the_fermi_level_per_eV_per_atom_of_its_element": {"Pd 4d": 0.22, "Pt 5d": 0.59, "Ag 4d": 0.047}}, "structure": {"cell": {"a": 7.591, "b": 4.714, "c": 8.392, "beta": 96.54}, "sites": [["Pd", "2a", 0, 0, 0], ["Pt", "4i", 0.3323, 0, 0.5473], ["Ag", "4i", 0.0019, 0, 0.3351], ["Ag", "4i", 0.3317, 0, 0.8864], ["Ag", "4i", 0.3364, 0, 0.2187]], "relaxed_in": "r²SCAN", "starting_structure": "a calculated one from the Alexandria database"}, "ground_state": {"method": "r²SCAN", "program": "our DFT code", "energy_above_hull_meV_per_atom": 69, "magnetic_order": "none"}, "notes_on_the_results": {"notes": ["Within 1.5 eV of the Fermi level the density of states, per eV and atom and averaged over about 0.1 eV, is highest (1.95) at −1.45 eV. It stays above half of that from −2.53 to −1.07 eV, which reaches beyond those 1.5 eV. Within 1.5 eV of the Fermi level it is lowest (0.27) at +1.15 eV.", "The rest of the states lies in shells that aren't named, such as most elements' outer s, or in no orbital, as between the atoms. At the Fermi level it is so large that the named shells are a poor description. Most metals' empty p shells aren't projected on, so their neighbours' counts and shares take in part of that weight."]}, "run_times": {"this_property": ["Our DFT code, r²SCAN single point with density of states (9 atoms, 405 k-points, 2,312-point k-mesh for the density of states): 46 s on 16 vCPUs (Intel Xeon)."]}}